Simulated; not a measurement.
{"formula": "Y2NiPdC", "space_group": "P4/mmm", "property": "plasma frequency and Fermi velocity", "method": {"name": "r²SCAN", "program": "The DFT code and BoltzTraP2 26.3.1", "known_error": "In our tests on 28 metals, its plasma frequencies missed the measured ones by 13% in the median and were mostly too high, most of all in the magnets Fe and FeSn, at 1.7 and 2.6 times the measured."}, "notes": ["BoltzTraP2 interpolated the bands from 1365 irreducible k-points. The sums over the Fermi surface are at 300 K, without spin–orbit coupling. The plasma frequency is Drude's, unscreened. All electrons are taken to have one mean free path λ, which isn't calculated. Correlations that make electrons heavier are left out."], "structure": {"cell": {"a": 4.963, "c": 3.605}, "sites": [["Y", "2e", 0, 0.5, 0.5], ["Ni", "1a", 0, 0, 0], ["Pd", "1c", 0.5, 0.5, 0], ["C", "1b", 0, 0, 0.5]], "relaxed_in": "r²SCAN", "starting_structure": "a calculated one from the Alexandria database"}, "values": {"plasma_frequency_eV": 3.91, "rms_fermi_velocity_1e5_m_per_s": 4.67, "resistivity_times_mean_free_path_1e-16_ohm_m2": 16.2, "lowest_plasma_frequency_eV": 3.35, "highest_plasma_frequency_eV": 4.85, "resistivity_times_mean_free_path_along_best_axis_1e-16_ohm_m2": 10.1, "resistivity_times_mean_free_path_along_worst_axis_1e-16_ohm_m2": 23.1}, "ground_state": {"method": "r²SCAN", "program": "dft", "energy_above_hull_meV_per_atom": 46, "magnetic_order": "none"}, "notes_on_the_results": {"notes": ["The plasma frequency is 3.35 eV in the ab plane and 4.85 along c, with a root mean square of 3.91. On their own k-mesh, these sums have 0.48 states per eV and atom at the Fermi level.", "The resistivity times λ is 23.1 × 10⁻¹⁶ Ω m² in the ab plane and 10.1 along c, with a harmonic mean of 16.2."]}, "run_times": {"this_property": ["r²SCAN single point with band energies, 5 runs (5 atoms, 504 k-points): from 10 s (bands at 225 k-points) to 19 s (bands at 320 k-points) on 4 vCPUs (AMD EPYC), summing to 77 s.", "r²SCAN single point with band energies, 2 runs (5 atoms, 504 k-points): 7 s (bands at 532 k-points) and 13 s (bands at 1,365 k-points) on 16 vCPUs (AMD EPYC).", "BoltzTraP2, band interpolation and Boltzmann transport, 4 runs (5 atoms, 4 bands): from 4 s (90 irreducible k-points) to 13 s (1,365 irreducible k-points) on 4 vCPUs (Intel Xeon), summing to 26 s.", "Together these used 12 vCPU-minutes."]}}